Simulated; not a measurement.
{"formula": "Mn2PdAu2", "space_group": "C2/m", "property": "plasma frequency and Fermi velocity", "method": {"name": "r²SCAN", "program": "The DFT code and BoltzTraP2 26.3.1", "known_error": "In our tests on 28 metals, its plasma frequencies missed the measured ones by 13% in the median and were mostly too high, most of all in the magnets Fe and FeSn, at 1.7 and 2.6 times the measured."}, "notes": ["BoltzTraP2 interpolated the bands from 730 irreducible k-points. The sums over the Fermi surface are at 300 K, without spin–orbit coupling. The plasma frequency is Drude's, unscreened. All electrons are taken to have one mean free path λ, which isn't calculated. Correlations that make electrons heavier are left out.", "These are the figures of the magnetic order that is given, and can change much with that order.", "The remaining notes are on the crystal's structure and ground state.", "r²SCAN can give a metal moments that are too large, or that the real one lacks, and can choose the wrong order.", "r²SCAN's large moments on Mn made several metals' volumes over 5% too large in our tests."], "caution": "The crystal's structure or ground state is in some doubt; see the notes after the results.", "structure": {"cell": {"a": 8.706, "b": 3.939, "c": 6.174, "beta": 131.26}, "sites": [["Mn", "4i", 0.4054, 0, 0.1982], ["Pd", "2a", 0, 0, 0], ["Au", "4i", 0.2035, 0, 0.6167]], "relaxed_in": "r²SCAN", "starting_structure": "a calculated one from the Alexandria database"}, "values": {"plasma_frequency_eV": 4.0, "rms_fermi_velocity_1e5_m_per_s": 5.35, "resistivity_times_mean_free_path_1e-16_ohm_m2": 17.7, "lowest_plasma_frequency_eV": 3.39, "highest_plasma_frequency_eV": 4.48, "resistivity_times_mean_free_path_along_best_axis_1e-16_ohm_m2": 14.5, "resistivity_times_mean_free_path_along_worst_axis_1e-16_ohm_m2": 24.5}, "ground_state": {"method": "r²SCAN", "program": "dft", "energy_above_hull_meV_per_atom": 26, "magnetic_order": "antiferromagnetic"}, "notes_on_the_results": {"notes": ["The plasma frequency is 4.48 eV at 18° from the normal to the ab plane, 4.05 along b and 3.39 at 18° from a, with a root mean square of 4.00. On their own k-mesh, these sums have 0.34 states per eV and atom at the Fermi level.", "The resistivity times λ is 14.5 × 10⁻¹⁶ Ω m² at 17° from the normal to the ab plane, 16.9 along b and 24.5 at 17° from a, with a harmonic mean of 17.7.", "The remaining notes are on the crystal's structure and ground state.", "The crystal's relaxation moved far from the starting structure.", "The crystal's relaxation began in space group P-1 with 10 atoms in the primitive cell, and ended within 0.03 Å of the higher symmetry of space group C2/m."]}, "run_times": {"this_property": ["r²SCAN single point with band energies, 4 runs (10 atoms, 594 k-points, spin-polarised): from 34 s (bands at 271 k-points) to 87 s (bands at 320 k-points) on 16 vCPUs, summing to 3.8 min.", "BoltzTraP2, band interpolation and Boltzmann transport, 2 runs (10 atoms, 12 bands): 7 s (271 irreducible k-points) and 8 s (730 irreducible k-points) on 4 vCPUs (AMD EPYC).", "Together these used 61 vCPU-minutes."]}}